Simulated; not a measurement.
{"formula": "BaLa2In2O7", "space_group": "P4_2/mnm", "property": "point defect", "of": {"defect": "N on O's site", "site": ["O", "8h", 0, 0.5, 0.1131]}, "method": {"name": "HSE06 supercell at one k-point, with the atoms held where r²SCAN left them after a search in PBEsol, and corrected for its size", "program": "VASP 6.6.1, with our DFT code for the band gap and the permittivities, and pydefect 0.10.1 for the correction"}, "notes": ["Charges from +3 to −1 were calculated, in a supercell of 96 atoms whose images lie 8.4 Å apart. There, at one mean-value k-point, away from Γ, VASP relaxed 20 defect structures with PBEsol, and then, with r²SCAN, the best at each charge that the defect held. A relaxation stops, often at its first step in the second functional, once it is predicted to gain under 4 meV more in the first or 8 meV in the second, and that gain is counted. One that runs out of steps may have up to 50 meV left. The size correction (after Kumagai and Oba) uses a static permittivity of 22. Of three sites it is on the one that is lowest at a charge of −1, by 0.12 and 0.33 eV in PBEsol. Its other charges were started only there, and on another site its levels may differ. Of the five sites that O has, only three were calculated.", "The remaining notes are on the crystal's structure and ground state.", "The gap in r²SCAN is typically 20 to 30% too narrow, by our tests."], "caution": "Some of these results are doubtful; see the notes after them.", "structure": {"cell": {"a": 5.942, "c": 20.798}, "sites": [["Ba", "4f", 0.2421, 0.2421, 0], ["La", "8j", 0.2257, 0.2257, 0.1846], ["In", "8j", 0.2424, 0.2424, 0.3989], ["O", "4e", 0, 0, 0.0914], ["O", "4e", 0, 0, 0.3679], ["O", "4g", 0.2969, 0.7031, 0], ["O", "8h", 0, 0.5, 0.1131], ["O", "8j", 0.3136, 0.3136, 0.29]], "relaxed_in": "r²SCAN", "starting_structure": "a measured one from the Crystallography Open Database"}, "values": {"host_band_gap_eV": 4.08, "stable_charges": [3, 1, 0, -1], "further_charges_may_be_stable": true, "transition_levels": [{"charges": "+3/+1", "above_valence_band_eV": 1.2, "below_conduction_band_eV": 2.88}, {"charges": "+1/0", "above_valence_band_eV": 1.34, "below_conduction_band_eV": 2.74}, {"charges": "0/-1", "above_valence_band_eV": 1.59, "below_conduction_band_eV": 2.49}]}, "ground_state": {"method": "r²SCAN", "program": "our DFT code", "energy_above_hull_meV_per_atom": 0, "magnetic_order": "none"}, "notes_on_the_results": {"notes": ["VASP then ran HSE06 on five of the defect's structures and on the perfect cell, with the atoms held. Those are the states that were stable in r²SCAN or might become so, and the hybrid hasn't tested any other charge. The valence-band top is the perfect cell's highest level, moved by r²SCAN's step from its k-point to the true top, and the gap of 4.1 eV is HSE06's by our DFT code.", "As the Fermi level rises through the gap, the defect's charge goes from +3 to +1, then 0, then −1. (+3/+1) lies 1.20 eV above the valence-band top and 2.88 eV below the conduction-band bottom. It takes more than one electron at once, but there the charge +2 lies 0.08 eV higher, so near that a negative U isn't shown. (+1/0) lies 1.34 eV above the valence-band top and 2.74 eV below the conduction-band bottom. (0/−1) lies 1.59 eV above the valence-band top and 2.49 eV below the conduction-band bottom.", "Counting from the valence-band top, the study from r²SCAN's energies, in the same gap, has (+3/+2) at 1.09 eV; (+2/+1) at 1.10 eV; (+1/0) at 1.12 eV; (0/−1) at 1.61 eV.", "At a charge of −1, it has 2 In at 2.09 Å and 2 La at 2.51 Å, where O had 2 In at 2.12 Å and 2 La at 2.58 Å. At a charge of 0, with one unpaired electron and 80% of the atoms' spin on one N, it has 2 In at 2.13 Å, 2 La at 2.70 Å and 1 Ba at 3.10 Å, where O had 2 In at 2.12 Å, 2 La at 2.58 Å and 1 Ba at 3.16 Å. At a charge of +1, it has 1 O at 1.57 Å, 2 In at 2.13 to 2.31 Å and 2 La at 2.51 to 2.54 Å, where O had 2 In at 2.12 Å and 2 La at 2.58 Å, and lies 0.5 Å off the site, and one O atom has moved 1.3 Å towards the defect's site. At a charge of +3, it has 2 O at 1.48 Å and 2 La at 2.44 Å, where O had 2 In at 2.12 Å and 2 La at 2.58 Å (of which 2 In are now 2.56 Å away), and lies 1.0 Å off the site, and 2 O atoms have moved 1.0 Å towards the defect's site.", "At a charge of +2, HSE06 leaves a force of 1.0 eV/Å, net of any in the perfect cell, on an atom of a localised state that misses being stable by 0.08 eV, so that state might gain up to some tenths of an eV by relaxing.", "No charge more positive than +3 was calculated, though it may reach one, so a level may be missing. Only the nearest neighbours are listed, so longer bonds may be left out.", "HSE06 often makes so wide a gap too narrow, by a few tenths of an eV or, in the widest, by over 2 eV, so levels may lie further from one edge or both than is given, and one just inside the true gap may be missed."], "on_the_method": {"known_error": "Only two deep acceptors' levels were checked, which were 0.06 and 0.13 eV deeper than measured."}}, "run_times": {"this_property": ["Our DFT code, r²SCAN single point (48 atoms, 16 k-points): 24 s on 4 vCPUs (AMD EPYC).", "Our DFT code, HSE06 single point with band energies (48 atoms, 16 k-points, bands at 1 k-point): 5.1 min on 32 vCPUs (AMD EPYC).", "Our DFT code, r²SCAN single point with band energies (48 atoms, 36 k-points, bands at 4 k-points): 16 s on 16 vCPUs (AMD EPYC).", "Our DFT code, r²SCAN DFPT Γ-point phonons, permittivity and Born charges with their ground state (48 atoms, 16 k-points, further k-points of its own for the field's response): 3.8 min on 16 vCPUs (AMD EPYC).", "pydefect, finite-size charge corrections, 25 runs: 2 to 3 s each on 4 vCPUs, summing to 64 s.", "Its runs, timed or not, include those on the perfect crystal, and the semilocal search for the defect's structures."]}}